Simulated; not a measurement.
{"formula": "CsTlPbS2", "space_group": "C2/m", "property": "refractive index and optical absorption", "method": {"name": "r²SCAN+rVV10 by independent particles, moved to HSE06's gap, without excitons, local fields, phonons or spin–orbit coupling", "program": "dft", "known_error": "In our tests on 54 crystals with direct gaps over 1.2 eV, it missed the refractive index measured below the gap by 3% on average, while Abbe numbers were about a quarter too high, and absorption near the edge was often only half the measured."}, "notes": ["If p, d or f levels of Tl and Pb form a band edge, spin–orbit coupling mixes them, which can brighten a weak or forbidden transition, though not one that parity forbids.", "The onsets share the error of HSE06's gap. In our tests on 56 compounds of Tl, Pb or Bi, HSE06 without spin–orbit coupling missed the measured gap by 0.5 eV on average, and was usually too wide.", "Coordinates of k are in the reciprocal axes of the conventional cell.", "The remaining notes are on the crystal's structure and ground state.", "Without spin–orbit coupling, the gap in r²SCAN+rVV10 of a compound of Pb, Bi or Po can be far wider than the real one, as it is in PbTe and Bi₂Te₃.", "With spin–orbit coupling a gap in r²SCAN+rVV10 is usually too narrow, so it needn't be nearer the real one than the gap without."], "caution": "Some of these results are doubtful; see the notes after them.", "values": {"refractive_index_at_long_wavelengths": 2.55, "electronic_permittivity": 6.53, "refractive_index_at_589_nm": 2.91, "refractive_index_at_589_nm_by_polarisation": {"nearly perpendicular to the ab plane": 2.63, "at 6° from a": 2.86, "along b": 3.21}, "birefringence_at_long_wavelengths": 0.269, "birefringence_at_589_nm": 0.576, "abbe_number": null, "onset_of_direct_absorption_at_1_per_μm_eV": 2.46, "onset_above_band_gap_eV": 0.7, "onset_of_direct_absorption_at_10_per_μm_eV": 2.69, "direct_absorption_at_589_nm_per_μm": 0, "efficiency_of_an_ideal_solar_cell_0.5_μm_thick_by_direct_absorption_percent": 8.9}, "structure": {"cell": {"a": 17.081, "b": 5.138, "c": 9.149, "beta": 122.24}, "sites": [["Cs", "4i", 0.1276, 0, 0.4598], ["Tl", "4i", 0.2422, 0, 0.1817], ["Pb", "4i", 0.445, 0, 0.1353], ["S", "4i", 0.1235, 0, 0.8357], ["S", "4i", 0.3674, 0, 0.7983]], "relaxed_in": "r²SCAN+rVV10", "starting_structure": "a calculated one from the Alexandria database"}, "ground_state": {"method": "r²SCAN+rVV10", "program": "dft", "energy_above_hull_meV_per_atom": 65, "magnetic_order": "none"}, "notes_on_the_results": {"notes": ["Every transition is moved up by 0.47 eV, which makes the least direct gap 2.24 eV, as in HSE06. The band gap in HSE06 is 1.76 eV, and without phonons nothing is absorbed between the two.", "The transition across r²SCAN+rVV10's least direct gap, at the zone-boundary point k = (0, 0, 0.5), is forbidden or nearly so: its Kane energy 2|p|²/m is under 0.01 eV. The first transition at that point whose mean Kane energy is 1 eV or more lies 0.93 eV higher.", "The polarisations' onsets lie close together: their spread, from where one reaches 1 per μm to where all do, is 0.05 eV.", "Up to 9 eV, the mean ε₂, smoothed by 0.1 eV, has peaks of 7.0 at 3.1 eV and 10 at 5.3 eV.", "The mean index rises by 0.5526 from 656 to 486 nm, for an Abbe number of 3.5, which doesn't count, since the crystal absorbs at or near those wavelengths.", "Sunlight (AM1.5G) offers 20.7 mA/cm² above the band gap of 1.76 eV, of which a film 500 nm thick on a mirror, with no reflection at its front, absorbs 6.8 by direct transitions. With only the radiative loss of a perfect absorber with that gap, a film's efficiency would be 8.9%. With so indirect a gap a real film also absorbs with a phonon's help, as silicon does, and could be far more efficient.", "Spin–orbit coupling, which is left out, narrows the least direct gap by 0.22 eV, and may move the onsets by as much. The absorption at 589 nm could then be much stronger."]}, "run_times": {"this_property": ["HSE06 single point with band energies (10 atoms, 54 k-points, bands at 5 k-points): 33 s on 16 vCPUs (Intel Xeon).", "r²SCAN+rVV10 single point with independent-particle optics (10 atoms, 48 k-points, 12-point k-mesh for the optics, 107 bands, k·p interpolation between the k-points): 65 s on 4 vCPUs (Intel Xeon).", "r²SCAN+rVV10 single point with independent-particle optics (10 atoms, 48 k-points, 1 k-point for the optics, 21 empty bands): 48 s on 4 vCPUs (Intel Xeon).", "Together these used 16 vCPU-minutes."]}}